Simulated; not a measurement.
{"formula": "AgInF4", "space_group": "C2/c", "property": "lattice thermal conductivity", "of": {"temperature_K": 300}, "method": {"name": "harmonic phonons by finite displacements in r²SCAN", "program": "Our DFT code for the forces and phonopy 4.13 for the interpolation, with our own scripts for the force constants and sums", "known_error": "In our tests of r²SCAN, 11 of 136 crystals with a measured structure had an imaginary mode, and in 7 crystals whose lowest mode was at 20i to 73i cm⁻¹, VASP's lay within 9 cm⁻¹ of it."}, "notes": ["Wavevectors q are in the reciprocal axes of the conventional cell.", "The remaining notes are on the crystal's structure and ground state.", "r²SCAN puts Cu's and Ag's filled d levels too high, so such a compound's gap is typically 1 to 2 eV too narrow, and can close."], "structure": {"cell": {"a": 7.589, "b": 11.03, "c": 5.381, "beta": 129.71}, "sites": [["Ag", "4e", 0, 0.1393, 0.25], ["In", "4e", 0, 0.6005, 0.25], ["F", "8f", 0.1826, 0.2811, 0.7076], ["F", "8f", 0.2015, 0.4648, 0.236]], "relaxed_in": "r²SCAN", "starting_structure": "a calculated one, made by putting other elements into a structure from the Materials Project or the Crystallography Open Database and relaxing it with the learned potential PET-OMat"}, "values": {"conductivity_W_per_m_K": null}, "ground_state": {"method": "r²SCAN", "program": "our DFT code", "energy_above_hull_meV_per_atom": 45, "magnetic_order": "none"}, "notes_on_the_results": {"notes": ["No conductivity was calculated, since the Boltzmann equation needs every phonon to be real.", "There are imaginary modes at 1 of the 6 wavevectors that were calculated. The lowest calculated mode is 12i cm⁻¹ at q = (0, 0, 1/2). It has 57% of its kinetic energy on In, 27% on F and 16% on Ag. So the crystal would probably distort at 0 K, unless zero-point motion prevents it. Heat can make such a structure stable, which harmonic phonons can't show. The interpolation between the waves goes down to 23i cm⁻¹, which may be its own error.", "The remaining notes are on the crystal's structure and ground state.", "Another structure of this formula, one from OQMD in space group P2_1/c, lies 26 meV per atom below the crystal."]}, "run_times": {"this_property": ["Our DFT code, r²SCAN single point, 21 runs (12 atoms, 128 k-points): 24 to 38 s each on 4 vCPUs (Intel Xeon), summing to 10 min.", "Our DFT code, r²SCAN single point, 64 runs (24 atoms, 64 k-points): 8 to 53 s each on 16 vCPUs, summing to 20 min.", "Our DFT code, r²SCAN DFPT permittivity and Born charges with their ground state (12 atoms, 90 k-points, further k-points of its own for the field's response): 26 s on 16 vCPUs (Intel Xeon).", "phonopy, phonon spectrum and thermal properties from given force constants (12 atoms): 5 s on 4 vCPUs (AMD EPYC).", "phonopy, phonon density of states from given force constants (12 atoms): 3 s on 4 vCPUs (AMD EPYC).", "Together these used 6.1 vCPU-hours."]}}